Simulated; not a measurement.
{"formula": "V3C2", "space_group": "R-3c", "property": "plasma frequency and Fermi velocity", "method": {"name": "r²SCAN", "program": "The DFT code and BoltzTraP2 26.3.1", "known_error": "In our tests on 28 metals, its plasma frequencies missed the measured ones by 13% in the median and were mostly too high, most of all in the magnets Fe and FeSn, at 1.7 and 2.6 times the measured."}, "notes": ["BoltzTraP2 interpolated the bands from 231 irreducible k-points. The sums over the Fermi surface are at 300 K, without spin–orbit coupling. The plasma frequency is Drude's, unscreened. All electrons are taken to have one mean free path λ, which isn't calculated. Correlations that make electrons heavier are left out."], "caution": "The crystal's structure or ground state is in some doubt; see the notes after the results.", "structure": {"cell": {"a": 5.06, "c": 13.755}, "sites": [["V", "18e", 0.321, 0, 0.25], ["C", "12c", 0, 0, 0.157]], "relaxed_in": "r²SCAN", "starting_structure": "a calculated one from the Alexandria database"}, "values": {"plasma_frequency_eV": 3.65, "rms_fermi_velocity_1e5_m_per_s": 2.67, "resistivity_times_mean_free_path_1e-16_ohm_m2": 10.6, "lowest_plasma_frequency_eV": 2.85, "highest_plasma_frequency_eV": 4.87, "resistivity_times_mean_free_path_along_best_axis_1e-16_ohm_m2": 6.25, "resistivity_times_mean_free_path_along_worst_axis_1e-16_ohm_m2": 16.4}, "ground_state": {"method": "r²SCAN", "program": "dft", "energy_above_hull_meV_per_atom": 53, "magnetic_order": "none"}, "notes_on_the_results": {"notes": ["The plasma frequency is 2.85 eV in the ab plane and 4.87 along c, with a root mean square of 3.65. On their own k-mesh, these sums have 0.73 states per eV and atom at the Fermi level.", "The resistivity times λ is 16.4 × 10⁻¹⁶ Ω m² in the ab plane and 6.25 along c, with a harmonic mean of 10.6.", "The remaining notes are on the crystal's structure and ground state.", "Another structure of this formula, one built by analogy with a form of Cr₃C₂, in space group Cmcm, lies 26 meV per atom below the crystal."]}, "run_times": {"this_property": ["r²SCAN single point with band energies (10 atoms, 448 k-points, bands at 85 k-points): 14 s on 4 vCPUs (AMD EPYC).", "r²SCAN single point with band energies, 2 runs (10 atoms, 448 k-points): 8 s (bands at 231 k-points) and 11 s (bands at 320 k-points) on 16 vCPUs (AMD EPYC).", "BoltzTraP2, band interpolation and Boltzmann transport, 2 runs (10 atoms): 3 s (6 bands, 85 irreducible k-points) and 3 s (7 bands, 231 irreducible k-points) on 4 vCPUs (AMD EPYC).", "Together these used 6.4 vCPU-minutes."]}}